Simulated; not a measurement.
{"formula": "TlCaVO4", "space_group": "P2_1/m", "property": "relaxed structure and formation energy", "method": {"name": "r²SCAN+rVV10", "program": "our DFT code", "known_error": "On layered crystals in our tests, it missed measured formation enthalpies by 0.08 eV per atom and volumes by 1.9% on average. Its competing phases and elements may have used any of our builds. Put on one zero, their energies agreed within 0.13 meV per atom in nine of ten, but about one magnetic run in fifty ended in another state."}, "notes": ["A learned potential took the relaxation's first steps, and DFT finished it. No distortion of lower symmetry was looked for, except any that an order of spins or orbitals brings, so the crystal may be unstable against one.", "The values with spin–orbit coupling rest on a further run, with no atom moved. All the others leave it out. In our tests on six compounds, our DFT code and VASP differed by 0.01 eV per atom on average in the coupling's effect on the formation energy.", "The hull is built from a list of measured and predicted phases of these elements, in the same method. Most of those were relaxed by a learned potential and then loosely by DFT, which in a few left the potential's cell as it was.", "In our tests the cohesive energies of 22 transition metals missed by 0.4 eV per atom on average, and a compound carries its elements' errors in proportion.", "Without spin–orbit coupling, which lowers free atoms of Tl, Pb, Bi and Po, the cohesive energy is too high.", "A label such as O1 counts that element's sites, in the structure's order.", "The formation energy is relative to hcp Tl, fcc Ca, bcc V and O₂ molecules.", "Our list of phases has no other structure of this formula, so none was compared.", "In our tests on thirteen oxides of pentavalent V, the gap in r²SCAN was from 13% narrower than the measured one to 30% wider, and more often wider."], "structure": {"cell": {"a": 5.921, "b": 5.699, "c": 7.321, "beta": 106.13}, "sites": [["Tl", "2e", 0.2199, 0.25, 0.414], ["Ca", "2e", 0.2843, 0.25, 0.9298], ["V", "2e", 0.7561, 0.25, 0.8461], ["O", "2e", 0.9231, 0.25, 0.69], ["O", "2e", 0.9499, 0.25, 0.0662], ["O", "4f", 0.43, 0.5141, 0.1764]], "relaxed_in": "r²SCAN+rVV10", "before_relaxation": {"source": "a calculated one from the Alexandria database", "space_group": "P2_1/m", "cell": {"a": 6.027, "b": 5.98, "c": 7.53, "beta": 103.92}, "sites": [["Tl", "2e", 0.2059, 0.25, 0.3993], ["Ca", "2e", 0.2975, 0.25, 0.9375], ["V", "2e", 0.7727, 0.25, 0.852], ["O", "2e", 0.9503, 0.25, 0.701], ["O", "2e", 0.958, 0.25, 0.066], ["O", "4f", 0.4139, 0.5205, 0.1679]]}}, "values": {"formation_energy_eV_per_atom": -2.529, "energy_above_hull_meV_per_atom": 55, "cohesive_energy_eV_per_atom": 5.51, "band_gap_eV": 3.81, "gap_is_direct": false, "least_direct_gap_eV": 4.02, "density_g_per_cm3": 5.03, "volume_Å3_per_atom": 16.95, "magnetic_order": "none", "formation_energy_with_spin_orbit_eV_per_atom": -2.502, "band_gap_with_spin_orbit_eV": 3.77, "least_direct_gap_with_spin_orbit_eV": 4.0, "dimensions_of_bonding": 2, "is_polar": false, "nearest_neighbours_Å": {"V–O": 1.7, "Ca–O": 2.32, "Tl–O": 2.6}, "neighbours": {"Tl": "6 O at 2.60 to 3.02 Å [2 more O at 3.41 Å]", "Ca": "8 O (6 at 2.32 to 2.45 and 2 at 3.17 Å) and 2 V at 3.02 Å [1 more O at 3.79 Å]", "V": "4 O (1 at 1.70, 1 at 1.71 and 2 at 1.72 Å) [VO₄ tetrahedron, angles 103 to 114°]", "O1": "1 V at 1.71 Å, 1 Ca at 2.36 Å and 3 Tl (2 at 3.01 and 1 at 3.02 Å)", "O2": "1 V at 1.70 Å, 3 Ca (1 at 2.45 and 2 at 3.17 Å) and 1 Tl at 2.60 Å", "O3": "1 V at 1.72 Å, 2 Ca at 2.32 and 2.45 Å and 1 Tl at 2.84 Å"}, "shortest_distances_of_other_pairs_Å": {"Tl–V": 3.45, "Tl–Ca": 3.67, "Ca–Ca": 3.77}, "lowest_mixture_of_other_formulas": [{"formula": "TlCa4V3O12", "space_group": "Cc", "share_of_atoms": 0.714, "formation_energy_eV_per_atom": -2.941, "structure_is_by_analogy": true}, {"formula": "Tl3VO4", "space_group": "Imm2", "share_of_atoms": 0.286, "formation_energy_eV_per_atom": -1.69, "structure_is_from": "the Materials Project"}], "energy_above_that_mixture_meV_per_atom": 55}, "notes_on_the_results": {"notes": ["Through its 6 O, Tl shares a face with 1 Ca, edges with 2 Tl, 2 Ca and 2 V, and corners with 2 Tl (Tl–O–Tl 142°), 3 Ca and 2 V. Through its 8 O, Ca shares a face with 1 Tl, edges with 2 Tl, 4 Ca and 4 V, and corners with 3 Tl and 2 Ca. Through its 4 O, V shares edges with 2 Tl and 4 Ca, and corners with 2 Tl.", "The strongest bonds, judged by their lengths, form layers, and the shortest contact between those is Tl–O at 3.02 Å.", "No moments survive from a start with parallel spins.", "The band gap is indirect, from a point near k = (0.5, 0.21, −0.5) to Γ. The least direct gap lies at a point near k = (0.5, 0.2, −0.5). Here k is in the reciprocal axes of the conventional cell."]}, "run_times": {"relaxation_and_ground_state": ["The learned potential PET-OMat, first guess at the structure, which DFT may not use (14 atoms): 14 s on 4 vCPUs (Intel Xeon).", "Our DFT code, r²SCAN+rVV10 single point, 2 runs (14 atoms): 10 s (24 k-points) and 14 s (36 k-points, spin-polarised) on 4 vCPUs (Intel Xeon).", "Our DFT code, r²SCAN+rVV10 relaxation, 2 runs (14 atoms): 12 s (36 k-points, 9 steps) and 14 s (160 k-points, 2 steps) on 16 vCPUs (Intel Xeon).", "Our DFT code, r²SCAN+rVV10 single point with band energies (14 atoms, 40 k-points, bands at 100 k-points): 13 s on 16 vCPUs (Intel Xeon).", "Our DFT code, r²SCAN+rVV10 single point with band energies (14 atoms, 40 k-points, bands at 15 k-points): 17 s on 4 vCPUs (Intel Xeon).", "Our DFT code, r²SCAN+rVV10+SOC single point with band energies (14 atoms, 24 k-points, bands at 14 k-points): 12 s on 16 vCPUs (Intel Xeon).", "Together these used 17 vCPU-minutes."]}}